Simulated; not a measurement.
{"formula": "WRu3", "space_group": "P6_3/mmc", "property": "surface energy and work function", "of": {"face": "(1 0 -1 1)", "termination": "WRu, with 2 Ru at 1.07 Å beneath it as cut"}, "method": {"name": "r²SCAN on a slab", "program": "dft", "known_error": "In our r²SCAN tests, work functions were 0.2 eV too low on average and up to 0.7 (37 faces of 16 crystals), and five elements' mean surface energies within 21% of measurement; compounds' are untested."}, "notes": ["The surface stress is rough: in our test on one face of a metal, it went from 0.8 to 1.9 N/m with the mesh and the thickness.", "The cut breaks 28.5 Ru–Ru (2.68 to 2.73 Å) and 28.5 W–Ru (2.68 to 2.73 Å) bonds per nm², for the two new faces together.", "The slab is bare and stoichiometric. A learned potential (PET-OMat) chose its cut and starting positions, from which r²SCAN relaxed it. A reconstruction may have been missed, and no other thickness was tried.", "The values leave out spin–orbit coupling."], "structure": {"cell": {"a": 5.468, "c": 4.338}, "sites": [["W", "2c", "1/3", "2/3", 0.25], ["Ru", "6h", 0.8333, 0.6666, 0.25]], "relaxed_in": "r²SCAN", "starting_structure": "a calculated one from the Materials Project", "slab": {"atoms": 32, "thickness_A": 12.8, "surface_cell": {"a": 5.47, "b": 6.98, "gamma": 66.9}}}, "values": {"surface_energy_J_per_m2": 3.15, "work_function_eV": 4.54, "tensile_surface_stress_averaged_over_directions_N_per_m": 2.7, "outer_atoms_move_out_from_slab_middle_A": {"Ru": -0.17, "W": -0.26}}, "ground_state": {"method": "r²SCAN", "program": "dft", "energy_above_hull_meV_per_atom": 0, "magnetic_order": "none"}, "notes_on_the_results": {"notes": ["Another cut of this face gives 3.12 J/m²."]}, "run_times": {"this_property": ["The learned potential PET-OMat, first guess at the structure, which DFT may not use (8 atoms): 7 s on 4 vCPUs (Intel Xeon).", "The learned potential PET-OMat, screening and relaxations of candidate slabs, 3 runs (at most 112 atoms): from 24 s (1 face) to 76 s (12 faces) on 16 vCPUs, summing to 2.6 min.", "r²SCAN relaxation in a fixed cell (24 atoms, 49 k-points, cell with vacuum, 5 steps): 43 s on 4 vCPUs (Intel Xeon 6975P-C).", "r²SCAN relaxation in a fixed cell (24 atoms, 63 k-points, cell with vacuum, 7 steps): 4 s on one H100 GPU.", "r²SCAN relaxation in a fixed cell, 2 runs (32 atoms, 49 k-points, cell with vacuum, 6 steps): 53 to 55 s each on 16 vCPUs (AMD EPYC).", "r²SCAN single point, 5 runs: from 13 s (8 atoms, 1,500 k-points) to 60 s (8 atoms, 2,100 k-points) on 4 vCPUs, summing to 3.5 min.", "r²SCAN single point, 2 runs (32 atoms, 100 k-points, cell with vacuum): 41 to 44 s each on 16 vCPUs (AMD EPYC).", "Together these used 1.8 vCPU-hours and 4 s of an H100.", "These runs were for 4 cuts of its faces together."]}}